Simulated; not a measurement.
{"formula": "Ba2Cu2PuSe5", "space_group": "C2/m", "property": "orbital make-up of the electronic states", "method": {"name": "r²SCAN+rVV10, with Löwdin's projections of the states", "program": "our DFT code", "known_error": "In our tests on 61 crystals, our DFT code and VASP agreed within 0.05 eV on a centre and 1 point on a share nine times in ten, but another choice of orbitals often changes a share by 10 to 60% of itself, and typically moves a centre by 0.1 eV, or by 0.3 for an early metal's d and 0.7 for a metal's p."}, "notes": ["Our DFT code projects the states on free atoms' orbitals, made orthogonal by Löwdin's method, and our own script averages over energy, so counts and shares are approximate.", "A shell's centre is the mean energy of the middle 80% of its filled states, over all its element's atoms, and its marks are the means around their 10% and 90% points. Its count includes its share of the bonds, so a formally empty shell has one too.", "Energies are from the valence-band top, and states are counted down to −12 eV, or −17 for Ba 5p, Pu 6d and Se 4p. A shell may have gaps between its marks, so its centre is a mean and needn't be a level. Weight in a distant band can pull a mark far out, and the centre too.", "In reality the 5f states of Pu are much changed by spin–orbit coupling and by correlation, which are left out, so their figures are only a rough guide.", "The shares of the highest filled and the lowest empty state are means over any states that are degenerate with them. Those within 0.3 eV can differ, since a flatter band nearby can outweigh that state.", "The rest of the states lies in shells that aren't named, such as most elements' outer s, or in no orbital, as between the atoms. Most metals' empty p shells aren't projected on, so their neighbours' counts and shares take in part of that weight.", "The empty d shell of Ba is projected on for the shares, and not for the counts.", "The d shells of Ba and Pu are wide enough to take in part of the neighbours' states, so their weight in the filled states can be too high.", "These states are calculated without spin–orbit coupling, which would split Ba 5p and Se 4p.", "The remaining notes are on the crystal's structure and ground state.", "A partly filled 5f shell has several states in r²SCAN, and a calculation can end in one that is up to 0.1 eV per atom above the lowest, with another gap and another ranking of the magnetic orders.", "r²SCAN puts the filled 5f levels of plutonium too high and the empty ones too low, so the real gap may be much wider than r²SCAN's.", "r²SCAN+rVV10 can choose the wrong magnetic order, or give one to a crystal that really has none."], "caution": "The crystal's structure or ground state is in some doubt; see the notes after the results.", "values": {"filled_shells": {"Ba 5p": {"electrons_per_atom": 6.0, "centre_eV": -12.97, "lower_mark_eV": -13.8, "upper_mark_eV": -12.0}, "Cu 3d": {"electrons_per_atom": 9.7, "centre_eV": -2.17, "lower_mark_eV": -3.5, "upper_mark_eV": -0.9}, "Pu 6d": {"electrons_per_atom": 2.5, "centre_eV": null, "lower_mark_eV": null, "upper_mark_eV": -1.4}, "Pu 5f": {"electrons_per_atom": 5.2, "centre_eV": -1.56, "lower_mark_eV": -2.6, "upper_mark_eV": -0.6}, "Se 4p": {"electrons_per_atom": 4.9, "centre_eV": -2.71, "lower_mark_eV": -4.4, "upper_mark_eV": -0.8}}, "shares_within_0.3_eV_of_the_valence_band_top_percent": {"Se 4p": 48, "Cu 3d": 32, "Pu 5f": 11, "Ba 5d": 4, "Pu 6d": 2, "the rest": 3}, "shares_within_0.3_eV_of_the_conduction_band_bottom_percent": {"Pu 5f": 72, "Se 4p": 16, "Cu 3d": 6, "Ba 5d": 2, "Pu 6d": 2, "the rest": 2}, "shares_of_the_highest_filled_state_percent": {"Se 4p": 54, "Cu 3d": 28, "Pu 5f": 14, "Ba 5d": 2, "the rest": 2}, "shares_of_the_lowest_empty_state_percent": {"Pu 5f": 87, "Se 4p": 8, "Cu 3d": 3, "Ba 5d": 1, "the rest": 1}}, "structure": {"cell": {"a": 14.089, "b": 4.197, "c": 9.632, "beta": 115.74}, "sites": [["Ba", "4i", 0.1764, 0, 0.7002], ["Cu", "4i", 0.4491, 0, 0.7109], ["Pu", "2a", 0, 0, 0], ["Se", "2d", 0, 0.5, 0.5], ["Se", "4i", 0.1474, 0, 0.3122], ["Se", "4i", 0.3827, 0, 0.0635]], "relaxed_in": "r²SCAN+rVV10", "starting_structure": "a calculated one, made by putting other elements into a structure from the Materials Project or the Crystallography Open Database and relaxing it with the learned potential PET-OMat"}, "ground_state": {"method": "r²SCAN+rVV10", "program": "our DFT code", "energy_above_hull_meV_per_atom": 0, "magnetic_order": "antiferromagnetic"}, "notes_on_the_results": {"notes": ["Part of Pu 6d lies far down, among the s bands, which pull its lower mark down to −13.1 eV, and can pull its centre too, which comes out at −4.75 eV, so neither is given as a value.", "The highest energy at which Ba 5p holds most of the states is −12.70 eV, with no empty range between that and the next filled states.", "The remaining notes are on the crystal's structure and ground state.", "The ground state's moments on plutonium are the spins alone, without the orbital moments that spin–orbit coupling brings. The real moments on plutonium, and their order, may be quite different, or they may vanish."]}, "run_times": {"this_property": ["Our DFT code, r²SCAN+rVV10 single point with density of states, 2 runs (20 atoms, 147 k-points, 980-point k-mesh for the density of states, spin-polarised): 3.7 min each on 16 vCPUs (AMD EPYC).", "Of these, the runs added for the analysis of the shells (methods run: r²SCAN+rVV10) used 60 vCPU-minutes.", "Of these, the runs added for the analysis of the band edges (methods run: r²SCAN+rVV10) used 59 vCPU-minutes.", "A calculation may also rest on runs that weren't added for it."]}}